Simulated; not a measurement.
{"formula": "Ba3Zr2O7", "space_group": "I4/mmm", "property": "point defect", "of": {"defect": "Zr on Ba's site", "site": ["Ba", "4e", 0, 0, 0.186]}, "method": {"name": "r²SCAN supercell at one k-point, searched from several starting structures in PBEsol, relaxed in VASP, given its energies by single points in our DFT code, corrected for its size, and set against HSE06's band edges", "program": "VASP 6.6.1 for the supercells' structures, with our DFT code for their energies, our DFT code for the band edges and the permittivity, and pydefect 0.10.1 for the correction", "known_error": "This sort of defect wasn't checked systematically, but donors' levels deeper than 0.1 eV were 0.4 eV from measured ones on average, and anion vacancies' 0.6 eV; formation energies were 0.5 eV off for Schottky and Frenkel pairs, nearly all in halides, and a like calculation of neutral oxygen vacancies was 0.8 eV off. All those tests but the oxygen vacancies' had VASP's energies for the supercells, and not our DFT code's. The cells weren't relaxed again in our DFT code, which would usually change the energies only slightly. A capture's relaxation and emission peak are more sensitive to that."}, "notes": ["Where Zr has a partly filled d or f shell, its levels are less sure, since r²SCAN misplaces such a shell.", "Each charge's spin was chosen at a k-point that splits degenerate levels, and in PBEsol unless another came close there, so a higher one may be the true one. Only the nearest neighbours are listed, so longer bonds may be left out. HSE06 often makes so wide a gap too narrow, by a few tenths of an eV or, in the widest, by over 2 eV, so levels may lie further from one edge or both than is given, and one just inside the true gap may be missed. The edges' error also passes into the formation energies of charged states, and of those with a shallow or localised carrier.", "The remaining notes are on the crystal's structure and ground state.", "The gap in r²SCAN is typically 20 to 30% too narrow, by our tests."], "caution": "Some of these results are doubtful; see the notes after them.", "values": {"host_band_gap_eV": 4.68, "stable_charges": [2, 1, 0], "further_charges_may_be_stable": true, "transition_levels": [{"charges": "+2/+1", "above_valence_band_eV": 4.12, "below_conduction_band_eV": 0.56, "kind": "electron localised at the defect"}, {"charges": "+1/0", "above_valence_band_eV": null, "below_conduction_band_eV": null}], "formation_energy_with_fermi_level_at_valence_band_top_eV": {"+2": -5.0, "+1": -0.88, "0": null}, "formation_energy_with_fermi_level_in_mid_gap_eV": -0.31, "growth_for_these_energies": {"favours_the_defect": "most", "chemical_potentials_from_elements_at_0_K_eV": {"Zr": -0.88, "Ba": 0.0}, "in_equilibrium_with": ["elemental Ba", "solid Ba₄Zr₃O₁₀ from Alexandria"]}, "opposite_growth": {"chemical_potentials_from_elements_at_0_K_eV": {"Zr": -10.16, "Ba": -4.55}, "in_equilibrium_with": ["O₂ gas at 1000 K and 1 bar", "solid Ba₂ZrO₄ from the Materials Project"], "adds_to_formation_energy_eV": 4.74}, "unpaired_electrons": {"+2": 0, "+1": 1}, "capture_of_a_carrier": {"charge_before": 1, "captures": "hole", "zero_phonon_line_eV": 4.12, "relaxation_energy_eV": 1.22, "mean_phonon_energy_meV": 50, "huang_rhys_factor": 24.3, "classical_barrier_to_nonradiative_capture_eV": 1.73, "emission_peak_if_radiative_eV": 2.91, "emission_width_at_300_K_eV": 0.67}}, "structure": {"cell": {"a": 4.204, "c": 21.853}, "sites": [["Ba", "2a", 0, 0, 0], ["Ba", "4e", 0, 0, 0.186], ["Zr", "4e", 0, 0, 0.4027], ["O", "2b", 0, 0, 0.5], ["O", "4e", 0, 0, 0.307], ["O", "8g", 0, 0.5, 0.0962]], "relaxed_in": "r²SCAN", "starting_structure": "a calculated one from the Materials Project"}, "ground_state": {"method": "r²SCAN", "program": "our DFT code", "energy_above_hull_meV_per_atom": 0, "magnetic_order": "none"}, "notes_on_the_results": {"notes": ["Charges from +2 to 0 were calculated, in a supercell of 108 atoms whose images lie 12.6 Å apart. There, at one mean-value k-point, away from Γ, VASP relaxed 13 defect structures with PBEsol, and then, with r²SCAN, the best at each charge that the defect held. A relaxation stops, often at its first step in the second functional, once it is predicted to gain under 4 meV more in the first or 8 meV in the second, and that gain is counted. One that runs out of steps may have up to 50 meV left. The size correction (after Kumagai and Oba) uses a static permittivity of 24 to 45 by axis. Of two sites it is on the one that is lowest at a charge of +2, by 1.34 eV in PBEsol. Its other charges were started only there, and on another site its levels may differ.", "Aligned by the mean electrostatic potential, HSE06's valence-band top lies 0.72 eV below r²SCAN's, and its conduction-band bottom 0.28 eV above r²SCAN's, whose gap is 3.69 eV with the supercell's settings. Unless it is said below, a deep level stays put while those edges move, so its depth changes by that edge's shift.", "The formation energies and levels are from single points in our DFT code with r²SCAN, at the same k-point, on the structures that VASP relaxed: the perfect cell's and the defect's at charges of +2, +1 and 0, and also as the trapped electron distorts it. The elements' energies are our DFT code's too, as the chemical potentials are. The structures, the spins, the orbitals that decide which states count, the band masses and the relaxation that follows a capture are VASP's. So are r²SCAN's own gap and band edges above, and the energy by which the perfect crystal traps a carrier, which therefore compares only roughly with the energies here.", "At the level (+2/+1) the electron is localised on a single Zr (one with 6 O neighbours). Its energy is taken from the orbital that it fills, in the distorted cell with that orbital empty, since r²SCAN would spread it out, and moves with the conduction-band bottom from r²SCAN to HSE06. The level (+1/0) isn't given: a further electron may well be held like the one before it, but this method can't show how deeply. It isn't known whether the defect can turn negative.", "At a charge of +2, it has 6 O at 1.97 to 2.52 Å, where Ba had 9 O at 2.64 to 2.98 Å (of which 3 O are now 3.49 to 3.74 Å away), and lies 0.6 Å off the site, and one O atom has moved 0.9 Å towards the defect's site. At a charge of +1 the defect has the localised electron. 79% of its orbital is on one Zr. The Zr's 6 bonds to O, of 1.97 to 2.52 Å, change by between −0.13 and +0.24 Å.", "At a charge of 0 it or the atoms near it can rearrange, but the best such structure that was found misses being stable by 0.09 eV where it comes nearest: it has 4 O at 2.06 to 2.35 Å, where Ba had 9 O at 2.64 to 2.98 Å (of which 5 O are now 3.52 to 4.00 Å away), and lies 1.0 Å off the site.", "At a charge of +1 the defect can capture a hole from the valence-band top, which frees 4.12 eV. The atoms then move, by 3.1 amu^½ Å in mass-weighted distance, and give 1.22 eV to phonons, so the emission peaks at 2.91 eV. Of that relaxation, 0.34 eV is the correction for the cell's size, mostly for the ions' polarisation beyond it. The motion and its forces are only those within the cell. By the forces that set off that motion, the phonons' mean energy is 50 meV, and so the Huang–Rhys factor is 24. That makes the band 0.58 eV wide at half its height in the cold, and 0.67 eV at 300 K. The two states' parabolas cross 1.7 eV up, which is the classical barrier to capture without light. Any error in HSE06's gap passes into these energies. Stiff modes rule the phonons' mean energy, so the Huang–Rhys factor is a lower bound. This isn't the light of a transition within Zr's own d or f shells, which wasn't calculated. The hole is taken from its band's edge, though by this method it first traps itself in this crystal, by 0.53 eV, which would lower the zero-phonon line by as much. In our tests in GaN, this method's emission peaks were 0.15 to 0.9 eV too low.", "These further numbers aren't settled. By r²SCAN's own states, at +2, +1 and 0, without the trapped one, (+1/0) lies 0.18 eV below the conduction-band bottom.", "These numbers aren't settled, and are only for information. With the Fermi level at the valence-band top, the formation energy came out at 3.80 eV or less at a charge of 0. A bound isn't a run's energy, but that of the next charge with a weakly bound carrier added.", "O₂ is taken as no richer than at 1000 K and 1 bar, and all else is at 0 K. With the Fermi level less than 2.50 eV above the valence-band top its energy is below zero, so it would form until it had pushed the Fermi level back."]}, "run_times": {"this_property": ["Our DFT code, r²SCAN single point, 6 runs: from 7 s (12 atoms, 64 k-points) to 3.2 min (108 atoms, 1 k-point, spin-polarised, charged cell) on 4 vCPUs (Intel Xeon), summing to 10 min.", "Our DFT code, HSE06 single point with band energies (12 atoms, 25 k-points, bands at 5 k-points): 49 s on 16 vCPUs (AMD EPYC).", "Our DFT code, r²SCAN single point with band energies, 2 runs (12 atoms, 147 k-points): 11 s (bands at 4 k-points) and 37 s (bands at 19 k-points) on 4 vCPUs.", "Our DFT code, r²SCAN DFPT Γ-point phonons, permittivity and Born charges with their ground state (12 atoms, 64 k-points, further k-points of its own for the field's response): 58 s on 4 vCPUs (AMD EPYC).", "pydefect, finite-size charge corrections, 22 runs: 2 to 6 s each on 4 vCPUs, summing to 72 s.", "Its runs, timed or not, include those on the perfect crystal, and any on an element, but not those behind its hull of competing phases."]}}